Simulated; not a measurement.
{"formula": "Ta11Ru", "space_group": "Immm", "property": "surface energy and work function", "of": {"face": "(0 1 1)", "terminations": ["Ta, with Ru at 0.49 Å beneath it as cut", "Ta, with Ta at 0.43 Å, Ta at 0.98 Å, Ta at 1.42 Å, Ta at 1.96 Å and Ta at 2.50 Å beneath it as cut"]}, "method": {"name": "r²SCAN on a slab", "program": "dft", "known_error": "In our r²SCAN tests, work functions were 0.2 eV too low on average and up to 0.7 (37 faces of 16 crystals), and five elements' mean surface energies within 21% of measurement; compounds' are untested."}, "notes": ["The surface stress is rough: in our test on one face of a metal, it went from 0.8 to 1.9 N/m with the mesh and the thickness.", "The cut breaks 45.0 Ta–Ta (2.81 to 3.34 Å) and 16.9 Ta–Ru (2.78 to 3.31 Å) bonds per nm², for the two new faces together.", "The slab's two sides differ, so its energy and stress are their means, and any pair of numbers is in the order of the terminations.", "The slab is bare and stoichiometric. A learned potential (PET-OMat) chose its cut and starting positions, from which r²SCAN relaxed it, with its middle held. A reconstruction may have been missed, and no other thickness was tried.", "The values leave out spin–orbit coupling."], "values": {"mean_surface_energy_J_per_m2": 2.97, "work_function_eV": [3.86, 3.77], "mean_tensile_surface_stress_averaged_over_directions_N_per_m": 2.7, "outer_atoms_move_out_from_slab_middle_A": [{"Ta": -0.21}, {"Ta": -0.23}]}, "structure": {"cell": {"a": 4.637, "b": 6.578, "c": 13.833}, "sites": [["Ta", "2a", 0, 0, 0], ["Ta", "4h", 0, 0.2419, 0.5], ["Ta", "4i", 0, 0, 0.3296], ["Ta", "4j", 0.5, 0, 0.1642], ["Ta", "8l", 0, 0.254, 0.1635], ["Ru", "2d", 0.5, 0, 0.5]], "relaxed_in": "r²SCAN", "starting_structure": "a guess, made by putting other elements into another crystal's structure, and relaxing or resizing it with learned potentials", "slab": {"atoms": 24, "thickness_A": 11.9, "surface_cell": {"a": 4.64, "b": 8.0, "gamma": 73.2}}}, "ground_state": {"method": "r²SCAN", "program": "dft", "energy_above_hull_meV_per_atom": 17, "magnetic_order": "none"}, "notes_on_the_results": {"notes": ["Another cut of this face gives 2.95 J/m²."]}, "run_times": {"this_property": ["The learned potential PET-OMat, first guess at the structure, which DFT may not use (12 atoms): 10 s on 4 vCPUs (AMD EPYC).", "The learned potential PET-OMat, screening and relaxations of candidate slabs, 3 runs (at most 112 atoms): from 23 s (1 face) to 2.8 min (15 faces) on 16 vCPUs, summing to 3.9 min.", "r²SCAN relaxation in a fixed cell, 4 runs (cell with vacuum): from 32 s (24 atoms, 48 k-points, 5 steps) to 64 s (48 atoms, 24 k-points, 7 steps) on 16 vCPUs (AMD EPYC), summing to 3.1 min.", "r²SCAN single point, 8 runs: from 24 s (12 atoms, 924 k-points) to 59 s (24 atoms, 84 k-points, cell with vacuum) on 16 vCPUs (AMD EPYC), summing to 5.6 min.", "Together these used 3.4 vCPU-hours.", "These runs were for 4 cuts of its faces together."]}}